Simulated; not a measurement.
{"what": "Modifying a surface, as before an etch: added F, on bare β-Mo₂N(001)", "coverage": "4 F atoms in the cell, which is 2.8 per nm², or 1/2 for each (1×1) cell of the unreconstructed face", "series": "The coverage changes, through 1, 4, 8, 12, 16, 24 and 32 in the cell.", "method": "Plane-wave PAW DFT in our DFT code, with a smooth cutoff centred on 570 eV, a Γ-centred 3×3 mesh, a dipole correction, and Gaussian smearing of 0.2 eV, extrapolated to zero. Slabs and gases were relaxed in r²SCAN+rVV10. RPBE and rev-vdW-DF2 are single points on the r²SCAN+rVV10 structures and lattice, and of those only rev-vdW-DF2 has dispersion. The cell keeps the untreated lattice, so a modified layer can be strained. Energies have no zero-point, thermal or spin–orbit terms, and none is a barrier. Each slab's energy had a search for lower electronic states, spin-polarised ones included. Each gas is the lowest of a few shapes, in each functional's own lowest spin, which needn't be the measured ground state.", "starting_surface": "Mo₆₄N₃₂, over 144.3 Å². The slab was cut from the bulk crystal, with 4 atomic layers. The lowest 2 are held at the bulk's places. The best arrangements from annealing with the learned potential PET-MAD-S were at most 0.01 eV lower in DFT. In r²SCAN+rVV10 this slab is slightly lower with weak magnetic moments, which may be an artefact of the functional.", "search": "Basin hopping with short anneals, on the learned potentials PET-MAD-XS and PET-MAD-S (1.6), which have no spin, tried 7,283 structures, with the added atoms on the surface, in its bonds and beneath it. The surface's own atoms could move, but none was added or lost. A structure didn't count if a molecule had come off, if two like added atoms had bonded, if one lay among the held atoms, or if it stood over 6 Å above the starting top. DFT calculated 9 of them and relaxed 3, with PET-MAD-S choosing the optimiser's steps. 7 others went uncalculated, for want of time. The lowest in this cell needn't be the real surface's form, nor one that it can reach.", "known_errors": "This surface's values haven't been checked against measurements. On elemental metals, r²SCAN+rVV10 overbound 14 measured adatoms by a mean 12% of their bonds (0.41 eV), and RPBE erred by 5%. Against nine measured enthalpies of reactions among main-group gases, the bare electronic energies were off by a mean 2% (0.16 eV) in r²SCAN+rVV10, 8% in RPBE, 5% in rev-vdW-DF2 and 2% in HSE06. Against four of tungsten's fluorides, which also lack spin–orbit coupling, r²SCAN+rVV10 overbound by a mean 7% (0.9 eV). Removal energies haven't been checked against measurements, and aren't etch rates. They can jump by several eV between coverages, with how well the hole heals. Of about 1,600 whose remaining atoms another calculation also reached, a fifth were over 10% lower with the rest in its lowest known form. RPBE's removal energies can be far below the others'. In one test each on Si, TiN and HfO₂, relaxing the slabs in RPBE at its own volume raised them by 1, 5 and 19% (up to 0.65 eV), which closed under a fifth of that difference. A second search, twice as hard and from another seed, ended over 0.05 eV a cell above or below the first in 3 of 78 plain overlayers, and in 33 of 76 rebuilt layers. Those 33 differed by a median 3% of the mean reaction energy (0.04 eV), and four by over 10%. On the same structures and one k-point, VASP differed from our DFT code by a mean 0.7% in both 173 reaction energies (0.01 eV) and 100 removal energies (0.03 eV).", "doubts": ["Some of these results are doubtful; see the notes after them."], "lowest_structure_in_r²SCAN+rVV10": "The added atoms lie on the surface, and break none of its back bonds.", "reaction_energies_eV (negative is downhill)": [{"reaction": "1/2 F₂(g) → F(surface)", "mean_from_the_starting_surface": {"r²SCAN+rVV10": -4.33, "RPBE": -3.8, "rev-vdW-DF2": -4.06}, "methods_on_its_sign": "they agree", "mean_from_1_to_4_in_the_cell": {"r²SCAN+rVV10": -4.33, "RPBE": -3.8, "rev-vdW-DF2": -4.07}}, {"reaction": "F(g) → F(surface)", "mean_from_the_starting_surface": {"r²SCAN+rVV10": -5.19, "RPBE": -4.77, "rev-vdW-DF2": -5.24}, "methods_on_its_sign": "they agree"}, {"reaction": "HF(g) → F(surface) + 1/2 H₂(g)", "mean_from_the_starting_surface": {"r²SCAN+rVV10": -1.52, "RPBE": -1.1, "rev-vdW-DF2": -1.35}, "methods_on_its_sign": "they agree"}], "taking_off_an_atom": {"about": "The energy to take one atom of the surface into the gas, alone or with ligands from within 5 Å. PET-MAD-S ranked up to 12 unlike atoms that have enough within that reach, mostly with only their own and the nearest others, and DFT relaxed what the easiest of those left behind. That had no further search, so each value is an upper bound on its reaction's energy in this cell. A lone atom was taken from a modified site. Bonds and moves are net changes, since a like atom can drop into the hole. Only these products were tried.", "from_this_surface": [{"leaves_as": "MoF(g)", "its_unpaired_electrons_in_r²SCAN+rVV10": 5, "energy_eV": {"r²SCAN+rVV10": 6.97, "RPBE": 6.21, "rev-vdW-DF2": 7.62}, "methods_on_the_sign": "they agree", "bonds_cut": {"Mo–N": 3}, "its_ligands": "It had 1 of its 1 ligand already.", "atoms_tried": 6, "largest_move_of_the_rest_Å": 0.23, "doubts": ["Some of these results are doubtful; see the notes after them."], "notes_on_the_results": {"doubts": ["It's magnetic in r²SCAN+rVV10 (8.5 μB over all atoms) but hardly or not at all in RPBE, so that may be r²SCAN's known excess of magnetism.", "In r²SCAN+rVV10 the program warned of: unconfirmed state.", "In RPBE the program warned of: unconfirmed state.", "In rev-vdW-DF2 the program warned of: unconfirmed state."]}}], "from_the_starting_surface": [{"leaves_as": "Mo(g)", "its_unpaired_electrons_in_r²SCAN+rVV10": 6, "energy_eV": {"r²SCAN+rVV10": 6.78, "RPBE": 6.46, "rev-vdW-DF2": 7.76}, "methods_on_the_sign": "they agree", "bonds_cut": {"Mo–N": 3}, "atoms_tried": 3, "largest_move_of_the_rest_Å": 0.22, "doubts": ["Some of these results are doubtful; see the notes after them."], "notes_on_the_results": {"doubts": ["It's magnetic in r²SCAN+rVV10 (8.7 μB over all atoms) but hardly or not at all in RPBE, so that may be r²SCAN's known excess of magnetism.", "In r²SCAN+rVV10 the program warned of: unconfirmed state.", "In RPBE the program warned of: unconfirmed state.", "In rev-vdW-DF2 the program warned of: unconfirmed state."]}}]}, "the_modified_layer": {"about": "All in r²SCAN+rVV10, as means over each group. For the surface's own atoms, two numbers are the values before and after the modification. Bonds are judged by distance. A back bond joins two of the starting surface's atoms, other than H and terminal groups, and counts as broken once it's 25% longer or another atom has gone into it. ICOHP (more negative for a stronger covalent bond, and not a bond energy) and the bond order ICOBI come from our DFT code's own, still provisional projection, and compare only between bonds of the same elements. Bader's charges are left out where their basins are in doubt. Löwdin's depend on the projection, and show only trends.", "added_atoms": [{"atoms": "4 F, bonded to 1 Mo", "height_over_those_Å": 1.89, "Bader_charge_e": -0.67, "Löwdin_charge_e": -0.47, "F–Mo": {"length_Å": 1.898, "ICOHP_eV": -5.58, "ICOBI": 0.65}}], "lowest_and_highest_added_atom_over_the_starting_top_Å": [1.68, 1.68], "mean_distance_to_the_nearest_like_added_atom_Å": {"F": 4.13}, "the_surface's_atoms": [{"atoms": "4 Mo, bonded to 1 F of the added atoms", "rise_Å": 0.09, "Bader_charge_e": [0.94, 1.31], "change_of_Löwdin_charge_e": 0.26, "back_bonds_an_atom": {"before": 3.0, "kept": 3.0}, "kept_back_bonds": {"to": "N", "length_Å": [2.093, 2.146], "ICOHP_eV": [-4.01, -3.44], "ICOBI": [0.602, 0.482]}}], "broken_back_bonds_in_the_cell": 0, "the_cell's_net_and_summed_absolute_moments_μB": {"before": [2.09, 7.2], "after": [2.8, 7.7], "note": "7.2 of that last sum lies on the held atoms at the slab's back, and not in the modified layer."}}, "levels_eV": {"work_function_before_and_after": {"r²SCAN+rVV10": [3.79, 4.93], "RPBE": [3.61, 4.72], "rev-vdW-DF2": [4.12, 5.18]}, "its_change": {"r²SCAN+rVV10": 1.14, "RPBE": 1.11, "rev-vdW-DF2": 1.06}}, "other_structures": {"others_that_r²SCAN+rVV10_relaxed_to_within_0.01_to_0.2_eV_a_cell": 1, "some_with_other_sites_or_bonds (which needn't be the next lowest)": [{"r²SCAN+rVV10_energy_above_this_one_eV_a_cell": 1.09, "added_atoms": "3 F bonded to 2 Mo; 1 F bonded to 1 Mo. Broken bonds of the surface's own: 3. New ones: 3."}]}, "structure": {"about": "Relaxed in r²SCAN+rVV10, in Cartesian Å, and without its 48 deepest atoms.", "cell": [[12.014, 0.0, 0.0], [0.0, 12.014, 0.0], [0.0, 0.0, 26.0]], "added": ["F 4.49 4.44 10.05", "F 10.50 4.43 10.04", "F 1.51 1.58 10.04", "F 7.51 1.59 10.04"], "others": ["N 9.01 9.01 8.37", "N 3.00 9.01 8.37", "N 6.06 6.06 8.34", "N 0.05 6.06 8.34", "N 11.96 11.97 8.34", "N 5.95 11.97 8.34", "Mo 4.59 4.57 8.15", "Mo 10.60 4.57 8.15", "Mo 7.43 1.44 8.15", "Mo 1.42 1.43 8.15", "N 9.01 3.00 8.09", "N 3.00 3.00 8.09", "Mo 1.53 7.52 8.05", "Mo 7.53 7.52 8.05", "Mo 10.49 10.50 8.05", "Mo 4.48 10.50 8.05", "Mo 1.49 10.49 7.94", "Mo 10.53 7.53 7.94", "Mo 7.49 10.49 7.94", "Mo 4.52 7.53 7.94", "Mo 10.47 1.50 7.92", "Mo 7.55 4.50 7.92", "Mo 4.46 1.50 7.92", "Mo 1.54 4.50 7.92", "Mo 12.01 3.00 6.32", "Mo 6.01 3.00 6.32", "Mo 9.02 5.98 6.31", "Mo 3.01 5.98 6.31", "Mo 2.99 0.02 6.31", "Mo 9.00 0.03 6.30", "Mo 0.00 9.01 6.30", "Mo 6.01 9.01 6.30", "Mo 12.00 5.99 6.18", "Mo 6.00 5.99 6.18", "Mo 0.01 0.02 6.18", "Mo 6.02 0.02 6.18", "Mo 9.01 9.01 6.17", "Mo 3.00 9.01 6.17", "N 1.50 7.51 6.07", "N 10.51 10.51 6.07", "N 7.51 7.51 6.07", "N 4.50 10.51 6.07", "N 4.51 4.50 6.05", "N 10.51 4.50 6.05", "N 7.51 1.51 6.05", "N 1.50 1.51 6.05", "Mo 9.01 3.00 6.02", "Mo 3.00 3.00 6.02"]}, "notes_on_the_results": {"doubts": ["It's magnetic in r²SCAN+rVV10 (7.7 μB over all atoms) but hardly or not at all in RPBE, so that may be r²SCAN's known excess of magnetism.", "In r²SCAN+rVV10 the program warned of: unconfirmed state.", "In RPBE the program warned of: unconfirmed state.", "In rev-vdW-DF2 the program warned of: unconfirmed state.", "Of the starting surface: It's magnetic in r²SCAN+rVV10 (7.2 μB over all atoms) but hardly or not at all in RPBE, so that may be r²SCAN's known excess of magnetism."]}, "run_times": ["r²SCAN+rVV10 relaxation of the starting surface in our DFT code, with other functionals' single points (96 atoms): 3,302 s on 32 vCPUs (AMD EPYC).", "r²SCAN+rVV10 relaxations of a gas in our DFT code, with other functionals' single points, 6 runs (1 to 2 atoms): 29 to 3,183 s each on 8 vCPUs (AMD EPYC, Intel Xeon).", "relaxations with the treatment undone, on the learned potential PET-MAD-S (1.6): 33 s on 32 vCPUs (Intel Xeon 6975P-C).", "r²SCAN+rVV10 relaxations of the surfaces that products leave behind, in our DFT code, with other functionals' single points, 2 runs (95 to 98 atoms): 12,346 to 13,852 s each on 32 vCPUs (AMD EPYC, Intel Xeon Platinum 8259CL).", "basin hopping on the learned potentials PET-MAD-XS and PET-MAD-S (1.6), 2 runs (100 atoms): 942 to 1,344 s each on 16 vCPUs (AMD EPYC).", "r²SCAN+rVV10 relaxations of a coverage's candidates in our DFT code, with other functionals' single points (100 atoms): 20,169 s on 60 vCPUs (AMD EPYC).", "a look for atoms to remove, on the learned potential PET-MAD-S (1.6): 36 s on 32 vCPUs (AMD EPYC 9755)."]}